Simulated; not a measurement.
{"formula": "BaSr3Ti4O12", "space_group": "I4mm", "property": "quasiparticle band gap", "method": {"name": "G₀W₀ from r²SCAN with the DFT code's correction for the incomplete basis, without phonons or spin–orbit coupling, but for the values that name the coupling", "program": "The DFT code, with the basis correction from", "known_error": "In our tests on 28 compounds of Ti, V or Cr, G₀W₀ from r²SCAN with the basis correction and the self-energy's diagonal alone missed 9 measured band gaps by 0.3 eV on average (by 6% in the median) and by 0.9 at worst, and was too wide in 7 and too narrow in 2. It lay from 0.27 eV below to 2.61 eV above the 19 measured optical gaps, which excitons can lower, and differed from them by 32% in the median. Spin–orbit coupling was included in 24 of those tests."}, "notes": ["Whether the gap is direct is left open, since the calculated cell is nearly 4 copies of a smaller one, whose bands it folds together.", "For the gap with spin–orbit coupling, each band edge is moved as the coupling moves it in r²SCAN.", "Excitons absorb light below this gap: by some tens of meV in a covalent semiconductor, by up to several tenths of an eV in an oxide, and by 1 to 4 eV where molecular ions or separate groups, such as NO₂⁻ or VO₄³⁻, hold them."], "values": {"band_gap_eV": 3.44, "gap_type": null, "least_direct_gap_eV": null, "numerical_error_eV": 0.25, "quasiparticle_weight_at_valence_top": 0.74, "quasiparticle_weight_at_conduction_bottom": 0.75, "gap_between_the_same_states_in_r²SCAN_eV": 2.26, "gap_between_the_same_states_with_bare_exchange_eV": 14.4, "band_gap_with_spin_orbit_eV": 3.44}, "measured": ["Measured on Ba0.25Sr0.75TiO3 (alloy, Pm-3m): band gap 3.4 eV (film, UV-vis spectrophotometry)."], "structure": {"cell": {"a": 7.844, "c": 7.927}, "sites": [["Ba", "2a", 0, 0, 0.0004], ["Sr", "2a", 0, 0, 0.4955], ["Sr", "4b", 0, 0.5, 0.4962], ["Ti", "8c", 0.2497, 0.2497, 0.744], ["O", "8c", 0.2472, 0.2472, 0.5089], ["O", "8d", 0.2512, 0, 0.2589], ["O", "8d", 0.2527, 0, 0.7565]], "relaxed_in": "r²SCAN", "starting_structure": "an ordered model of a disordered alloy, made by putting other elements into a structure from the Materials Project or the Crystallography Open Database and relaxing it with the learned potential PET-OMat"}, "ground_state": {"method": "r²SCAN", "program": "dft", "energy_above_hull_meV_per_atom": 5, "band_gap_eV": 2.26, "magnetic_order": "none"}, "notes_on_the_results": {"notes": ["On 32 k-points, with the screening and the empty bands cut off at 100 eV, G₀W₀'s gap is an unconverged 3.45 eV between the final edge states. Extrapolating the mesh, from 8 and 32 points, changes that by +0.01 eV. The DFT code's own correction for the incomplete basis, taken from two further runs on that finer mesh, one without it and one with it and with the program's own choice of bands and screening cutoff, changes it by −0.01 eV. The numerical error is about ±0.25 eV, mostly from the basis. The basis's share of that error isn't measured for this crystal, but is taken as 40% of the correction, and at least 0.25 eV.", "The compact d levels of Ti converge very slowly with the basis in GW, so where they form a band edge, the gap rests on the DFT code's correction for that basis, and may be off by a few tenths of an eV. Its accuracy isn't established for Ti, where the error may be larger.", "Spin–orbit coupling changes r²SCAN's gap by under 0.02 eV.", "As is usual, this G₀W₀ takes only the self-energy's diagonal, and linearises the quasiparticle equation. The weights Z are from the runs without the basis correction.", "The DFT code gives the quasiparticle levels and their correction for the basis, and our own scripts extrapolate them in k-points and interpolate them onto a denser mesh of k-points."]}, "run_times": {"this_property": ["G₀W₀@r²SCAN quasiparticle energies with their ground state (20 atoms, 2×2×2 k-mesh, 634 bands, 100 eV screening cutoff): 22 s on 4 vCPUs (AMD EPYC).", "G₀W₀@r²SCAN quasiparticle energies with their ground state (20 atoms, 32 k-points, 634 bands, 100 eV screening cutoff): 51 s on 16 vCPUs (AMD EPYC).", "r²SCAN single point with band energies (20 atoms, 32 k-points, bands at 4 k-points): 11 s on 4 vCPUs (AMD EPYC).", "G₀W₀@r²SCAN quasiparticle energies without the basis correction, with their ground state (20 atoms, 32 k-points, 634 bands, 100 eV screening cutoff): 4.6 min on 4 vCPUs (Intel Xeon).", "G₀W₀@r²SCAN quasiparticle energies with the basis correction, with their ground state (20 atoms, 32 k-points, 443 bands, 100 eV screening cutoff): 5.6 min on 4 vCPUs (Intel Xeon).", "r²SCAN+SOC single point with band energies (20 atoms, 32 k-points, with a search for the band edges over many further k-points): 21 s on 16 vCPUs (AMD EPYC).", "Together these used 62 vCPU-minutes."]}}